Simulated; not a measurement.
{"formula": "HoScO3", "space_group": "Pnma", "property": "elastic stiffness", "method": {"name": "r²SCAN, from the stresses under strains of about 1% with the atoms relaxed, at 0 K", "program": "our DFT code", "known_error": "In our tests of r²SCAN on semiconductors and insulators without moments, the bulk modulus was typically 6% from the measured one (167 crystals), and the shear modulus 4%, mostly too high (57)."}, "notes": ["The constants are the independent ones, in Voigt's notation, with x along a and y in the plane of a and b.", "The first three moduli are a polycrystal's, as Hill's means of Reuss's and Voigt's bounds, and they give the sound speeds and the Debye temperature. The hydrostatic bulk modulus is a single crystal's, in the limit of zero pressure. The minimum conductivity is Cahill's estimate of what vibrations alone would carry in the same solid fully disordered, at high temperature, and isn't the crystal's.", "An elastically stable crystal can still have unstable vibrations.", "With 4f held in the core, any softening from those electrons' order or their response to a strain is left out. In our tests on 19 such crystals of trivalent lanthanides, eight of them elements, the bulk modulus was typically 4% from the measured one.", "The remaining notes are on the crystal's structure and ground state.", "Ho is calculated as trivalent, with its 4f electrons held in the core, so their moment and levels are left out. Its PAW file is pslibrary's, regenerated with an added f projector that was set by agreement with VASP.", "The gap in r²SCAN is usually too narrow, but the 4f levels that are left out, above all Pr's and Tb's, can really lie inside a wide gap, and make the real one narrower still."], "caution": "The crystal's structure or ground state is in some doubt; see the notes after the results.", "structure": {"cell": {"a": 5.691, "b": 7.894, "c": 5.388}, "sites": [["Ho", "4c", 0.064, 0.25, 0.4789], ["Sc", "4a", 0, 0, 0], ["O", "4c", 0.4416, 0.25, 0.6327], ["O", "8d", 0.1933, 0.5694, 0.6903]], "relaxed_in": "r²SCAN", "starting_structure": "a measured one from the Crystallography Open Database"}, "values": {"bulk_modulus_GPa": 182, "shear_modulus_GPa": 90.1, "young_modulus_GPa": 232, "poisson_ratio": 0.29, "elastically_stable": true, "elastic_constants_GPa": {"C11": 366, "C12": 131, "C13": 131, "C22": 235, "C23": 118, "C33": 311, "C44": 83.0, "C55": 88.7, "C66": 108}, "density_g_per_cm3": 7.08, "hydrostatic_bulk_modulus_GPa": 179, "bulk_modulus_bounds_GPa": [179, 186], "shear_modulus_bounds_GPa": [88.8, 91.5], "universal_anisotropy_index": 0.19, "bulk_over_shear_modulus": 2.02, "young_moduli_along_x_y_z_GPa": [276, 169, 237], "linear_compressibilities_along_x_y_z_per_TPa": [1.14, 2.78, 1.69], "longitudinal_sound_speed_km_per_s": 6.53, "transverse_sound_speed_km_per_s": 3.57, "mean_sound_speed_km_per_s": 3.98, "debye_temperature_K": 516, "minimum_lattice_thermal_conductivity_W_per_m_K": 1.4}, "ground_state": {"method": "r²SCAN", "program": "our DFT code", "energy_above_hull_meV_per_atom": 21, "magnetic_order_without_4f_moments": "none"}, "notes_on_the_results": {"notes": ["The remaining notes are on the crystal's structure and ground state.", "Only estimates put some other structures of this formula higher, so one may still be lower. They rest on stored DFT results in VASP's r²SCAN, shifted by a fit to the scale of our DFT code's r²SCAN. Only the shift depends on structures that a learned potential relaxed."]}, "run_times": {"this_property": ["Our DFT code, r²SCAN relaxation in a fixed cell for the elastic constants, 7 runs (20 atoms, 90 k-points): from 12 s (2 steps) to 81 s (4 steps) on 4 vCPUs, summing to 6.2 min."]}}